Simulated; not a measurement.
{"formula": "Al2(SO4)(OH)3Cl·6H2O", "space_group": "C2/c", "property": "surface energy and band edges", "of": {"face": "(0 1 0)", "termination": "2 H, with 2 O at 0.35 Å beneath it as cut"}, "method": {"name": "r²SCAN+rVV10 on a slab, with HSE06 for the band edges that are marked so", "program": "dft", "known_error": "In our tests on ten faces, ionisation energies were on average 0.4 eV off in HSE06 and 0.8 in r²SCAN, and up to 1.1 and 1.7 too low (MgO), and seven faces' affinities 0.3 and 0.4 eV off on average, and up to 0.9 and 1.2; the surface energy is untested."}, "notes": ["The band edges are the crystal's own, and leave out the face's states in the gap.", "Layers, chains or molecules can stay where the learned potential left them, with forces under the limit, so the outer atoms' moves are unsure.", "The slab is bare and stoichiometric. A learned potential (PET-OMat) chose its cut and starting positions, from which r²SCAN+rVV10 relaxed it, with its middle held. A reconstruction may have been missed.", "The remaining notes are on the crystal's structure and ground state.", "The gap in r²SCAN+rVV10 is typically 20 to 30% too narrow, by our tests."], "caution": "Some of these results are doubtful; see the notes after them.", "structure": {"cell": {"a": 11.848, "b": 15.985, "c": 7.348, "beta": 125.54}, "sites": [["Al", "8f", 0.1809, 0.1712, 0.3979], ["H", "4e", 0, 0.0706, 0.25], ["H", "8f", 0.0716, 0.2987, 0.4485], ["H", "8f", 0.109, 0.1534, 0.0022], ["H", "8f", 0.1149, 0.2505, 0.0426], ["H", "8f", 0.1485, 0.1034, 0.6905], ["H", "8f", 0.1912, 0.3709, 0.1854], ["H", "8f", 0.2045, 0.435, 0.7093], ["H", "8f", 0.2055, 0.4726, 0.5112], ["S", "4e", 0, 0.6021, 0.25], ["Cl", "4e", 0, 0.9315, 0.25], ["O", "4e", 0, 0.1316, 0.25], ["O", "8f", 0.0349, 0.3449, 0.9424], ["O", "8f", 0.1208, 0.4507, 0.8172], ["O", "8f", 0.1426, 0.28, 0.432], ["O", "8f", 0.1573, 0.1971, 0.1182], ["O", "8f", 0.218, 0.1239, 0.6693], ["O", "8f", 0.252, 0.4318, 0.6342]], "relaxed_in": "r²SCAN+rVV10", "starting_structure": "a calculated one from the Materials Project", "slab": {"atoms": 192, "thickness_A": 24.0, "surface_cell": {"a": 7.35, "b": 9.65, "gamma": 92.7}}}, "values": {"surface_energy_J_per_m2": 0.3, "ionisation_energy_eV": 7.53, "electron_affinity_eV": 1.34, "ionisation_energy_hse06_eV": 8.24, "electron_affinity_hse06_eV": 0.89, "gap_at_face_eV": 5.77, "filled_surface_states_above_valence_top_eV": 0.43, "tensile_surface_stress_averaged_over_directions_N_per_m": 0.4, "outer_atoms_move_out_from_slab_middle_A": {"H": -0.04}}, "ground_state": {"method": "r²SCAN+rVV10", "program": "dft", "energy_above_hull_meV_per_atom": 0, "magnetic_order": "none"}, "notes_on_the_results": {"notes": ["The gap is wider than any in our tests, so the band edges may be off by more than in those.", "The cut breaks only hydrogen bonds, 5.6 H···O (1.70 Å) and 2.8 H···Cl (2.22 Å) per nm², for the two new faces together."]}, "run_times": {"this_property": ["The learned potential PET-OMat, first guess at the structure, which DFT may not use (64 atoms): 15 s on 4 vCPUs (Intel Xeon).", "The learned potential PET-OMat, screening and relaxations of candidate slabs, 5 runs: from 8 s (at most 128 atoms) to 28 min (at most 200 atoms, 8 faces) on 16 vCPUs (AMD EPYC), summing to 62 min.", "r²SCAN+rVV10 relaxation in a fixed cell, 6 runs (cell with vacuum): from 16 s (128 atoms, 6 k-points, 6 steps) to 5.5 min (320 atoms, 4 k-points, 10 steps) on 16 vCPUs, summing to 14 min.", "r²SCAN+rVV10 single point, 12 runs: from 7 s (64 atoms, 28 k-points) to 1.7 min (320 atoms, 4 k-points, cell with vacuum) on 16 vCPUs, summing to 6.7 min.", "r²SCAN+rVV10 single point with band energies, 5 runs: from 7 s (64 atoms, 12 k-points, bands at 1 k-point) to 5.1 min (320 atoms, 4 k-points, bands at 14 k-points, cell with vacuum) on 16 vCPUs (Intel Xeon), summing to 8.7 min.", "HSE06 single point, 4 runs: from 32 s (64 atoms, 12 k-points) to 4.7 min (192 atoms, 2 k-points, cell with vacuum) on 16 vCPUs (Intel Xeon), summing to 8.6 min.", "Together these used 26 vCPU-hours.", "These runs were for 3 cuts of its faces together."]}}